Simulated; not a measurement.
{"series": "Si in place of Ni at the grain boundaries of NiSi2 (fluorite)", "what_changes": "the boundary", "about": "These values are gathered from the members' own records, and the series may have further members that aren't given here. A pair of members is compared in the methods that have both. The methods disagree on it if two put it in opposite orders, each by more than any stated margin, and it's otherwise too close to tell if one is within that margin. Signs are counted likewise. A percentage is null where the mean size is within the margin. Agreement between methods doesn't show that they're right.", "quantities": [{"quantity": "segregation energy, in eV: the guest's lowest form at the boundary less its lowest in the bulk, so negative where it's bound"}, {"quantity": "change in the ideal work of separation, in eV for each guest, when the boundary is parted into two free faces, with the guest in its lowest form on or just under either face", "methods_and_checks": ["r²SCAN relaxations, from a learned potential's search, with the other methods as single points on those structures, scaled to their own lattices. They're at 0 K, with one guest in a small periodic cell. A guest is kept to its named sort of site, in the bulk too, though it may prefer another. In our tests on 6 cases in conducting compounds, twice the area moved the lowest segregation energy by 0.03 eV on average (3% of the mean size, and at most 0.05 eV), and the change in the work of separation by 0.02 eV on average (2% of the mean size, and at most 0.03 eV). Harder searches on other potentials found a form over 0.05 eV lower, in the bulk or at the boundary, in 1 of 20 random cases, and on the faces in 1 of 20. The wider cells were of NiAl, RuAl and TiN, the searches were in those, ZrN and TaN, and neither had a silicide or an antisite. Too few measurements could be compared to pass or fail our changes to cohesion in conducting compounds. r²SCAN had the right sign for 0 of 2 guests that mechanical tests find to strengthen NiAl's boundaries, or for 2 of 2 with the guest left where the cut finds it. No other compound was checked."], "members": [{"member": "Σ3 (111)[1-10] symmetric tilt boundary", "r²SCAN": -0.02, "PBEsol": 0.2, "RPBE": 0.13}, {"member": "Σ11 (113)[1-10] symmetric tilt boundary", "r²SCAN": -1.22, "PBEsol": -1.11, "RPBE": -0.93}, {"member": "Σ5 (310)[001] symmetric tilt boundary", "note": "Relaxed again without the guest, the host of the form that the cut leaves ends in another form, 0.23 eV below the clean parted cell in r²SCAN. The guest's energies there count from that host. If it takes that form only once the guest has gone, they're too high by as much. So its faces are metastable, and the value of a guest that disturbs them is unsure by up to about 0.9 eV. ", "r²SCAN": -1.02, "PBEsol": -0.85, "RPBE": -0.74}, {"member": "Σ5 (210)[001] symmetric tilt boundary", "note": "Relaxed again without the guest, the host of the lowest form on the faces ends in another form, 0.18 eV below the clean parted cell in r²SCAN. The guest's energies there count from that host. If it takes that form only once the guest has gone, they're too high by as much. ", "r²SCAN": -0.83, "PBEsol": -0.88, "RPBE": -0.65}], "agreement": {"margin": 0.05, "all methods": {"on_each_member's_sign": {"agree": 3, "disagree": 0, "too_close_to_tell": 1}, "on_each_pair's_order": {"agree": 5, "disagree": 0, "too_close_to_tell": 1}}, "PBEsol against r²SCAN": {"on_each_member's_sign": {"agree": 3, "disagree": 0, "too_close_to_tell": 1}, "on_each_pair's_order": {"agree": 5, "disagree": 0, "too_close_to_tell": 1}, "mean_difference": 0.112, "mean_absolute_difference_as_percent_of_the_mean_size": 17.8, "mean_absolute_difference_in_changes_between_members_as_percent_of_their_mean_size": 23.0}, "RPBE against r²SCAN": {"on_each_member's_sign": {"agree": 3, "disagree": 0, "too_close_to_tell": 1}, "on_each_pair's_order": {"agree": 6, "disagree": 0}, "mean_difference": 0.225, "mean_absolute_difference_as_percent_of_the_mean_size": 29.1, "mean_absolute_difference_in_changes_between_members_as_percent_of_their_mean_size": 13.7}}}]}